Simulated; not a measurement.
{"material": "GaN with B on 8.33% of the cation sites, as a (0001) film at -3% biaxial strain", "series": ["GaN with 4 X on cation sites, in a cell of 48 formula units, as a film at -3% strain: the element X changes", "Wurtzites with 4 B on cation sites, in a cell of 48 formula units, as a film at -3% strain: the host changes", "GaN with n B on cation sites, in a cell of 48 formula units, as a film at -3% strain: the number n changes", "GaN with 4 B on cation sites, in a cell of 48 formula units, as a film: the strain changes"], "method": "Plane-wave PAW DFT in our DFT code, with static nuclei, in a neutral periodic cell of 48 formula units, Ga44B4N48. Structures were searched with the learned potential PET-MAD, which also proposed the steps, and relaxed on r²SCAN+rVV10's forces at the k-point (¼, ¼, ¼). Values in r²SCAN, PBEsol and LDA are each relaxed again in that functional, on its own lattice, and HSE06's are single points on the r²SCAN+rVV10 structures. Energies, gaps and charges are taken on four k-points that include Γ, after a search for lower electronic states, which also tries spin in the main method, and in the others if the gap is narrow. A gap is between the last filled and the first empty level there, a defect's included. The smooth cutoff is centred at 570 eV, or 510 eV in HSE06. The film is a bulk cell with no surfaces, whose plane is held at this strain from the same composition's stress-free wurtzite phase (positive is tensile). Its height is free. The cations are in one fixed quasi-random arrangement. Coordinations are Hoppe's effective ones, with their weighted bond lengths. The layered structure is the wurtzite's own cell, relaxed with each column's mean buckling held at zero, so it needn't be a minimum. Two cells' levels are lined up by the mean electrostatic potential at their N atoms. There is no vibrational, surface or interface energy.", "known_errors": ["The checks against measurements give mean differences, for r²SCAN+rVV10 unless another method is named. Our marks were set beforehand. A value's is in brackets, and changes between compositions or stresses have to be within 50% of their size, with 80% going the right way.", "The lattice constant a, against AlScN and GaScN films: 0.8% off on 13 values (mark 1%); the changes are 31% off; 9 of 9 go the right way. This met our marks.", "The ratio c/a, against AlScN, AlBN, GaScN and ZnMgO films: 0.9% off on 20 values (mark 1.5%); the changes are 33% off; 12 of 12 go the right way. This met our marks.", "The HSE06 gap, against AlScN, AlBN, AlYN and ZnMgO films: 12% off on 13 values (mark 10%); the changes are 39% off; 7 of 8 go the right way. This missed our marks.", "The dopant's share past which rock salt is lower than wurtzite, against where it first appears in films: 33% off on 4 values (mark 25%). This missed our marks. It's 49% against 35 to 40% in AlScN, 37% against 58% in ZnMgO, and 19% against 30% in AlCrN.", "Other dopants weren't checked, nor the effects of vacancies or strain.", "VASP's r²SCAN+rVV10 differs by 1% on 7 energies (of 339 meV per formula unit on average).", "In undoped crystals, on 33 energies (of 350 meV per formula unit on average), the differences from the RPA are 3% for r²SCAN+rVV10, 5% for r²SCAN, 9% for PBEsol, 6% for LDA and 4% for HSE06.", "A doped cell's stress-free phases are searched twice, the second time harder. So a lower form may remain.", "Another quasi-random arrangement of the dopants changed 36 energies between phases by 5% on average, and 27 meV per formula unit at most."], "energy_over_the_wurtzite_phase_meV_per_formula_unit": {"layered hexagonal (held flat)": {"r²SCAN+rVV10": 566.4, "r²SCAN": 531.1, "PBEsol": 538.8, "LDA": 580.7, "HSE06": 528.7, "methods_agree_on_the_sign": "yes"}}, "lowest_of_these": {"r²SCAN+rVV10": "wurtzite", "r²SCAN": "wurtzite", "PBEsol": "wurtzite", "LDA": "wurtzite", "HSE06": "wurtzite"}, "changes": {"from": "GaN with B on 8.33% of the cation sites, as a (0001) film at 0% biaxial strain", "the layered hexagonal (held flat) phase's energy over the wurtzite phase's, in meV per formula unit": {"r²SCAN+rVV10": 81.7, "r²SCAN": 61.0, "PBEsol": 70.1, "LDA": 83.2, "HSE06": 52.5, "methods_agree_on_the_sign": "yes"}, "the wurtzite phase's gap, in eV": {"r²SCAN+rVV10": 0.06, "r²SCAN": 0.06, "PBEsol": 0.05, "LDA": 0.04, "HSE06": 0.09, "methods_agree_on_the_sign": "yes"}, "the wurtzite phase's last filled and first empty levels, in eV": {"HSE06": [0.09, 0.18]}}, "phases": {"wurtzite": {"search": "PET-MAD relaxed 17 starts, of which 17 kept this phase, and r²SCAN+rVV10 refined 1.", "r²SCAN+rVV10": {"a_A": 3.031, "c_A": 5.171, "c_over_a": 1.706, "mean_u": 0.3697, "least_and_most_buckling_of_a_column_A": [0.61, 0.8], "volume_per_cation_site_A3": 20.57, "by_element": {"Ga": {"coordination": 4.0, "bond_A": 1.91, "bader_charge_e": 1.67}, "B": {"coordination": 3.8, "bond_A": 1.615, "bader_charge_e": 2.23}, "N": {"coordination": 3.7, "bond_A": 1.859, "bader_charge_e": -1.72}}, "mean_stress_in_the_plane_GPa": -15.9}, "r²SCAN": {"a_A": 3.038, "c_A": 5.18}, "PBEsol": {"a_A": 3.036, "c_A": 5.179}, "LDA": {"a_A": 3.008, "c_A": 5.135}, "gap_eV": {"r²SCAN+rVV10": 2.64, "r²SCAN": 2.64, "PBEsol": 2.15, "LDA": 2.38, "HSE06": 3.58}}, "layered hexagonal (held flat)": {"r²SCAN+rVV10": {"a_A": 3.031, "c_A": 5.976, "c_over_a": 1.972, "mean_u": 0.5, "least_and_most_buckling_of_a_column_A": [0.0, 0.0], "volume_per_cation_site_A3": 23.78, "by_element": {"Ga": {"coordination": 3.2, "bond_A": 1.848, "bader_charge_e": 1.66}, "B": {"coordination": 3.0, "bond_A": 1.458, "bader_charge_e": 2.29}, "N": {"coordination": 2.7, "bond_A": 1.759, "bader_charge_e": -1.71}}, "mean_stress_in_the_plane_GPa": -15.1}, "r²SCAN": {"a_A": 3.038, "c_A": 6.09}, "PBEsol": {"a_A": 3.036, "c_A": 6.041}, "LDA": {"a_A": 3.008, "c_A": 5.933}, "gap_eV": {"r²SCAN+rVV10": 2.18, "r²SCAN": 2.2, "PBEsol": 1.74, "LDA": 1.91, "HSE06": 3.03}, "last_filled_and_first_empty_levels'_shifts_from_the_wurtzite_phase_eV": {"HSE06": [-0.34, -0.89]}}}, "r²SCAN+rVV10_structure_of_the_wurtzite_phase": {"cell_A": [[9.094, 0.0, 0.0], [0.0, 10.501, 0.0], [0.0, 0.0, 10.341]], "fractional_positions": {"Ga": "0.0008 0.9974 0.0014; 0.1686 0.2500 0.0012; 0.9980 0.1665 0.2505; 0.1729 0.4170 0.2560; 0.0068 0.0001 0.5018; 0.1746 0.2473 0.5009; 0.9995 0.1655 0.7529; 0.1756 0.4169 0.7438; 0.0016 0.4994 0.0015; 0.1696 0.7507 0.0008; 0.9959 0.6675 0.2510; 0.1718 0.9181 0.2582; 0.0090 0.5021 0.5020; 0.1763 0.7479 0.5025; 0.9989 0.6680 0.7528; 0.1735 0.9175 0.7436; 0.3344 0.0001 0.9995; 0.4980 0.2571 0.9922; 0.3385 0.1631 0.2551; 0.4991 0.4245 0.2536; 0.4926 0.2535 0.5053; 0.3368 0.1685 0.7439; 0.3364 0.4980 0.9910; 0.5014 0.7490 0.0061; 0.3386 0.6603 0.2554; 0.5004 0.9126 0.2571; 0.4966 0.7467 0.4939; 0.3398 0.6568 0.7445; 0.4959 0.9166 0.7436; 0.6640 0.0004 0.0007; 0.8326 0.2517 0.0023; 0.6646 0.1698 0.2506; 0.8291 0.4256 0.2523; 0.6583 0.0032 0.5017; 0.8337 0.2526 0.5017; 0.6629 0.1743 0.7517; 0.8263 0.4184 0.7506; 0.6592 0.5014 0.9988; 0.8282 0.7473 0.0074; 0.8277 0.9115 0.2527; 0.6557 0.5035 0.4982; 0.8285 0.7480 0.4947; 0.6609 0.6606 0.7501; 0.8294 0.9143 0.7507", "B": "0.3354 0.9991 0.4976; 0.4983 0.4177 0.7339; 0.3388 0.4953 0.4954; 0.6645 0.6666 0.2470", "N": "0.9990 0.9947 0.1885; 0.1699 0.2482 0.1887; 0.0022 0.1695 0.4350; 0.1934 0.4239 0.4466; 0.9990 0.9972 0.6862; 0.1653 0.2482 0.6841; 0.9995 0.1661 0.9382; 0.1663 0.4159 0.9300; 0.0038 0.4989 0.1879; 0.1705 0.7503 0.1893; 0.0040 0.6712 0.4352; 0.1924 0.9245 0.4463; 0.9998 0.5000 0.6867; 0.1706 0.7459 0.6866; 0.9986 0.6685 0.9392; 0.1685 0.9172 0.9303; 0.3373 0.9972 0.1832; 0.4997 0.2575 0.1820; 0.3366 0.1426 0.4441; 0.4757 0.4243 0.4403; 0.3360 0.0036 0.6586; 0.4995 0.2740 0.6914; 0.3338 0.1655 0.9300; 0.4990 0.4193 0.9041; 0.3337 0.4992 0.1762; 0.5204 0.7391 0.1973; 0.3342 0.6388 0.4449; 0.4764 0.9241 0.4444; 0.3553 0.4878 0.6698; 0.5014 0.7493 0.6783; 0.3356 0.6671 0.9318; 0.4988 0.9145 0.9313; 0.6640 0.0009 0.1871; 0.8317 0.2559 0.1871; 0.6621 0.1728 0.4362; 0.8327 0.4225 0.4383; 0.6641 0.0055 0.6863; 0.8341 0.2509 0.6859; 0.6658 0.1679 0.9361; 0.8303 0.4193 0.9370; 0.6633 0.5233 0.1923; 0.8091 0.7376 0.1954; 0.6634 0.6679 0.4092; 0.8315 0.9199 0.4375; 0.6429 0.4891 0.6872; 0.8279 0.7452 0.6813; 0.6649 0.6672 0.9330; 0.8317 0.9143 0.9373"}}, "run_times": ["one phase's search with PET-MAD, and its r²SCAN+rVV10 relaxations in our DFT code (96 atoms): 140 s on 4 vCPUs (AMD EPYC).", "one phase's search with PET-MAD, and its r²SCAN+rVV10 relaxations in our DFT code (96 atoms): 143 s on 8 vCPUs (Intel Xeon).", "one phase's r²SCAN+rVV10 relaxations in our DFT code as a clamped film, with starts and steps from PET-MAD (96 atoms): 105 s on 8 vCPUs (AMD EPYC).", "one route's r²SCAN+rVV10 relaxations and elastic bands in our DFT code, with starts and steps from PET-MAD (96 atoms): 2,101 s on 8 vCPUs (AMD EPYC).", "r²SCAN+rVV10 single points in our DFT code, with a search for lower electronic states and Bader charges (96 atoms): 337 s on 8 vCPUs (AMD EPYC).", "the phases, bands and saddle relaxed again in r²SCAN, in our DFT code, with steps from PET-MAD (96 atoms): 1,916 s on 8 vCPUs (AMD EPYC).", "r²SCAN single points in our DFT code, with a search for lower electronic states (96 atoms): 109 s on 8 vCPUs (Intel Xeon).", "the phases, bands and saddle relaxed again in PBEsol, in our DFT code, with steps from PET-MAD (96 atoms): 713 s on 8 vCPUs (AMD EPYC).", "PBEsol single points in our DFT code, with a search for lower electronic states (96 atoms): 93 s on 8 vCPUs (Intel Xeon).", "the phases, bands and saddle relaxed again in LDA, in our DFT code, with steps from PET-MAD (96 atoms): 699 s on 8 vCPUs (Intel Xeon).", "LDA single points in our DFT code, with a search for lower electronic states (96 atoms): 66 s on 8 vCPUs (AMD EPYC).", "HSE06 single points in our DFT code, with a search for lower electronic states (96 atoms): 964 s on 16 vCPUs (AMD EPYC)."]}